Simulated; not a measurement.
{"formula": "AuGeAs", "space_group": "C2", "property": "point defect", "of": {"defect": "S on As's site"}, "method": {"name": "HSE06 supercell at one k-point, with the atoms held where r²SCAN left them after a search in PBEsol, and corrected for its size", "program": "VASP 6.6.1, with our DFT code for the band gap and the permittivities, and pydefect 0.10.1 for the correction"}, "notes": ["Charges from +3 to −1 were calculated, in a supercell of 48 atoms whose images lie 9.8 Å apart. There, at one mean-value k-point, away from Γ, VASP relaxed 17 defect structures with PBEsol, and then, with r²SCAN, the best at each charge that the defect held. A relaxation stops, often at its first step in the second functional, once it is predicted to gain under 4 meV more in the first or 8 meV in the second, and that gain is counted. One that runs out of steps may have up to 50 meV left. The size correction (after Kumagai and Oba) uses a static permittivity of 16 to 35 by axis.", "VASP then ran HSE06 on three of the defect's structures and on the perfect cell, with the atoms held. Those are the states that were stable in r²SCAN or might become so, and the hybrid hasn't tested any other charge. The valence-band top is the perfect cell's highest level, moved by r²SCAN's step from its k-point to the true top, and the gap of 0.5 eV is HSE06's by our DFT code. These values leave out spin–orbit coupling, which hardly changes the ground state's gap.", "Only the nearest neighbours are listed, so longer bonds may be left out.", "A shallow level's depth isn't the hybrid's own, since the model takes its mass and permittivity from the study in r²SCAN."], "caution": "Some of these results are doubtful; see the notes after them.", "structure": {"cell": {"a": 7.51, "b": 6.267, "c": 6.338, "beta": 118.85}, "sites": [["Au", "4c", 0.2486, 0, 0.2468], ["Ge", "4c", 0.1858, 0.3693, 0.0791], ["As", "4c", 0.1853, 0.1255, 0.5851]], "relaxed_in": "r²SCAN", "starting_structure": "a calculated one from the Materials Project"}, "values": {"host_band_gap_eV": 0.45, "stable_charges": [1, 0], "transition_levels": [{"charges": "+1/0", "above_valence_band_eV": 0.45, "below_conduction_band_eV": 0.0, "kind": "shallow donor"}]}, "ground_state": {"method": "r²SCAN", "program": "our DFT code", "energy_above_hull_meV_per_atom": 36, "magnetic_order": "none"}, "notes_on_the_results": {"notes": ["As the Fermi level rises through the gap, the defect's charge goes from +1 to 0. (+1/0) is shallow: no deeper state of its electron was found, and a hydrogen-like model with a calculated band mass of 0.16 free-electron masses binds it by under 0.01 eV. No negative state was found to be stable in the gap (though the crossing (+1/−1) lies only 0.26 eV inside the conduction band).", "Counting from the valence-band top, the study from r²SCAN's energies, in the same gap, has (+1/0) shallow, under 0.01 eV from the conduction-band bottom by a hydrogen-like model.", "At a charge of +1, it has 1 As at 2.37 Å, 1 Ge at 2.44 Å and 2 Au at 2.54 Å, where As had 1 As at 2.45 Å, 1 Ge at 2.46 Å and 2 Au at 2.53 Å.", "In HSE06 some of the charge is in a band at a charge of 0, so that state is left out.", "These further numbers aren't settled. A state at a charge of 0 isn't counted, since some of the charge is in a band. If it is counted, then by HSE06's own states, at +1, 0 and −1, (+1/0) lies 0.21 eV inside the conduction band. The energy of so spread an electron depends on the cell. At its one k-point, the perfect crystal's lowest empty level lies 0.46 eV above the conduction-band bottom, and the electron gains up to 0.13 eV by exchange with itself.", "The remaining notes are on the crystal's structure and ground state.", "The crystal lies 36 meV per atom above another structure of this formula, one from our own calculations in space group Cc.", "In r²SCAN, a gap as narrow as this crystal's is often half the real one, or less."], "on_the_method": {"known_error": "Twenty donors' levels were 0.13 eV from measured ones on average, but the eight deeper than 0.1 eV were 0.3 off and the worst 1.2."}}, "run_times": {"this_property": ["Our DFT code, r²SCAN single point (6 atoms, 75 k-points): 8 s on 4 vCPUs (AMD EPYC).", "Our DFT code, HSE06 single point with band energies, 4 runs (6 atoms, 147 k-points): from 3.0 min (bands at 9 k-points) to 5.5 min (bands at 17 k-points) on 16 vCPUs (AMD EPYC), summing to 18 min.", "Our DFT code, r²SCAN single point with band energies (6 atoms, 144 k-points, bands at 4 k-points): 12 s on 4 vCPUs (AMD EPYC).", "Our DFT code, r²SCAN DFPT Γ-point phonons, permittivity and Born charges with their ground state (6 atoms, 300 k-points, 1,690-point k-mesh for the density and further k-points of its own for the field's response): 3.8 min on 16 vCPUs (AMD EPYC).", "pydefect, finite-size charge corrections, 18 runs: 2 to 3 s each on 4 vCPUs, summing to 46 s.", "Its runs, timed or not, include those on the perfect crystal, and the semilocal search for the defect's structures."]}}